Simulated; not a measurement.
{"formula": "MgVRhIr", "space_group": "P4mm", "property": "electric field gradients and quadrupole couplings", "method": {"name": "r²SCAN", "program": "dft", "known_error": "These runs use the DFT code's usual PAW data, as the ground state did."}, "notes": ["The gradients are for atoms at rest. Vzz is the tensor's principal value of largest size. A coupling is the size of eQVzz/h, for the isotope's tabulated quadrupole moment Q (Stone, IAEA, INDC(NDS)-0833, 2021).", "Spin–orbit coupling is left out, which can move the gradients at and beside Ir. In our tests it moved some heavy elements' by next to nothing, and Bi's in Bi₂Se₃ by over half.", "The gradients are those of the magnetic state, whose order, uneven filling of the orbitals or slight distortion can give a site a gradient or an asymmetry that the structure's symmetry forbids. Where it makes a site's atoms differ, the largest is given. An NQR line leaves out the hyperfine field of that order, which would split it.", "The remaining notes are on the crystal's structure and ground state.", "r²SCAN can give a metal moments that are too large, or that the real one lacks, and can choose the wrong order."], "caution": "Some of these results are doubtful; see the notes after them.", "values": {"sites": {"Mg": {"Vzz_1e21_V_per_m2": -0.21, "asymmetry": 0.0, "isotope": "25Mg", "quadrupole_coupling_size_MHz": 1.03, "highest_NQR_line_MHz": 0.308}, "V": {"Vzz_1e21_V_per_m2": 0.68, "asymmetry": 0.0, "isotope": "51V", "quadrupole_coupling_size_MHz": 0.86, "highest_NQR_line_MHz": 0.184}, "Rh": {"Vzz_1e21_V_per_m2": 5.26, "asymmetry": 0.0}, "Ir": {"Vzz_1e21_V_per_m2": 15.0, "asymmetry": 0.0, "Vzz_axis": "along c", "isotope": "191Ir", "quadrupole_coupling_size_MHz": 297, "highest_NQR_line_MHz": 148}}}, "structure": {"cell": {"a": 2.915, "c": 6.735}, "sites": [["Mg", "1a", 0, 0, 0], ["V", "1a", 0, 0, 0.4986], ["Rh", "1b", 0.5, 0.5, 0.2663], ["Ir", "1b", 0.5, 0.5, 0.7283]], "relaxed_in": "r²SCAN", "starting_structure": "a calculated one from the Alexandria database"}, "ground_state": {"method": "r²SCAN", "program": "dft", "energy_above_hull_meV_per_atom": 35, "magnetic_order": "ferromagnetic", "kind_of_order_is_decided_in_this_method": false}, "notes_on_the_results": {"notes": ["By Löwdin's projections in the DFT code, Ir's d orbitals hold 8.18 electrons, and dxy + dx²−y² − (dxz + dyz)/2 − dz² is −0.13, with z along the axis of Vzz. These counts move charge from anions to cations, so they compare only between sites with like neighbours, and to about 0.03 electron. A positive imbalance makes Vzz more positive, but uneven p orbitals, which aren't counted, often outweigh it.", "The gradient at Ir is less sure than the known error says.", "At Mg, V and Rh, a coarser mesh of k-points may change the gradient by up to a quarter, or by 0.04 × 10²¹ V/m² where it is small.", "The remaining notes are on the crystal's structure and ground state.", "The magnetic order is undecided, since the lowest states are too close to rank with confidence."]}, "run_times": {"this_property": ["r²SCAN single point with electric field gradients (4 atoms, 17,248 k-points, spin-polarised): 61 s on 16 vCPUs (Intel Xeon).", "r²SCAN single point with electric field gradients on a coarser k-mesh as a check (4 atoms, 7,056 k-points, spin-polarised): 2.4 min on 4 vCPUs (Intel Xeon).", "r²SCAN single point (4 atoms, 4,096 k-points, spin-polarised): 2.2 min on 4 vCPUs (AMD EPYC).", "Together these used 35 vCPU-minutes."]}}